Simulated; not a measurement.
{"formula": "Sr4HgF10", "space_group": "I4/m", "property": "electric field gradients and quadrupole couplings", "method": {"name": "r²SCAN", "program": "dft", "known_error": "These runs use's own PAW data, which differ from the ground state's."}, "notes": ["The gradients are for atoms at rest. Vzz is the tensor's principal value of largest size. A coupling is the size of eQVzz/h, for the isotope's tabulated quadrupole moment Q (Stone, IAEA, INDC(NDS)-0833, 2021). A site's number counts its element's sites in the structure's order.", "Spin–orbit coupling is left out, which can move the gradients at and beside Hg. In our tests it moved some heavy elements' by next to nothing, and Bi's in Bi₂Se₃ by over half.", "We haven't compared a gradient at Hg with measurement, so the known error doesn't cover it.", "The remaining notes are on the crystal's structure and ground state.", "The gap of a halide in r²SCAN is typically 25 to 35% too narrow, by our tests.", "With spin–orbit coupling a gap in r²SCAN is usually too narrow, so it needn't be nearer the real one than the gap without."], "caution": "Some of these results are doubtful; see the notes after them.", "structure": {"cell": {"a": 9.079, "c": 5.745}, "sites": [["Sr", "8h", 0.2015, 0.3998, 0], ["Hg", "2a", 0, 0, 0], ["F", "4d", 0, 0.5, 0.25], ["F", "16i", 0.0987, 0.1964, 0.245]], "relaxed_in": "r²SCAN", "starting_structure": "a calculated one from the Alexandria database"}, "values": {"sites": {"Sr": {"Vzz_1e21_V_per_m2": 0.62, "asymmetry": 0.82, "isotope": "87Sr", "quadrupole_coupling_size_MHz": 4.56, "highest_NQR_line_MHz": 0.717}, "Hg": {"Vzz_1e21_V_per_m2": 0.121, "asymmetry": 0.0, "Vzz_axis": "along c", "isotope": "201Hg", "quadrupole_coupling_size_MHz": 1.13, "highest_NQR_line_MHz": 0.565}, "F1": {"Vzz_1e21_V_per_m2": -0.158, "asymmetry": 0.0}, "F2": {"Vzz_1e21_V_per_m2": 3.84, "asymmetry": 0.04}}}, "ground_state": {"method": "r²SCAN", "program": "dft", "energy_above_hull_meV_per_atom": 6, "magnetic_order": "none"}, "notes_on_the_results": {"notes": ["Where the asymmetry is near 1, Vzz's sign and axis say little."]}, "run_times": {"this_property": ["r²SCAN single point with electric field gradients (15 atoms, 160 k-points): 12 s on 4 vCPUs (Intel Xeon)."]}}